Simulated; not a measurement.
{"formula": "Zn4B6O13", "space_group": "I-43m", "property": "band gap under pressure", "method": {"name": "r²SCAN, from cells of slightly less and more volume with the shape and atoms relaxed, at 0 K", "program": "dft", "known_error": "In our tests of r²SCAN on nine mostly stiff crystals without moments, the gap's dE/d ln V was on average 1.0 eV from the measured one and its dE/dP 7 meV per GPa, though a soft crystal's error per GPa can be many times that."}, "notes": ["The remaining notes are on the crystal's structure and ground state.", "The gap in r²SCAN is typically 20 to 30% too narrow, by our tests."], "values": {"gap_slope_with_pressure_meV_per_GPa": 24.8, "gap_slope_with_log_volume_eV": -5.0, "least_direct_gap_slope_with_log_volume_eV": -4.81, "hydrostatic_bulk_modulus_GPa": 201}, "measured": ["Measured: bulk modulus 196 GPa (from ultrasonic elastic constants)."], "structure": {"cell": {"a": 7.463}, "sites": [["Zn", "8c", 0.1527, 0.1527, 0.1527], ["B", "12d", 0.25, 0.5, 0], ["O", "2a", 0, 0, 0], ["O", "24g", 0.14, 0.14, 0.4151]], "relaxed_in": "r²SCAN", "starting_structure": "a measured one from the Crystallography Open Database"}, "ground_state": {"method": "r²SCAN", "program": "dft", "energy_above_hull_meV_per_atom": 0, "band_gap_eV": 4.1, "magnetic_order": "none"}, "notes_on_the_results": {"notes": ["With 2% less and more volume (steps of 0.02 in ln V), and the shape and atoms relaxed, the pressure changes by +4.20 and −3.86 GPa, which is a bulk modulus of 201 GPa.", "The r²SCAN gap changes by +100 meV when squeezed and by −100 meV when stretched, so dE/d ln V is −5.00 eV and dE/dP is 24.8 meV per GPa.", "The least direct gap changes by +95 meV when squeezed and by −97 meV when stretched, so its dE/d ln V is −4.81 eV and its dE/dP is 23.9 meV per GPa."]}, "run_times": {"this_property": ["r²SCAN relaxation in a fixed cell, 3 runs (23 atoms, 6×6×6 k-mesh): from 10 s (2 steps) to 14 s (3 steps) on 16 vCPUs (AMD EPYC), summing to 35 s.", "r²SCAN single point with band energies, 3 runs (23 atoms, 4×4×4 k-mesh, bands at 22 k-points): 13 to 15 s each on 4 vCPUs (AMD EPYC), summing to 42 s.", "Together these used 12 vCPU-minutes."]}}